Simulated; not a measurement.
{"series": "F, at the vacancy that N262 leaves in a stack of Si₃N₄ on the polar faces of Al₀.₂₅Ga₀.₇₅N, and in stacks of the same bonding, by the channel's share of Al", "what_changes": "the channel's share of Al", "about": "These values are gathered from the members' own records, and the series may have further members that aren't given here. A pair of members is compared in the methods that have both. The methods disagree on it if two put it in opposite orders, each by more than any stated margin, and it's otherwise too close to tell if one is within that margin. Signs are counted likewise. A percentage is null where the mean size is within the margin. Agreement between methods doesn't show that they're right.", "quantities": [{"quantity": "the binding energy against the free atoms or radicals, in eV, with the Fermi level at mid-gap in the material that each member names", "methods_and_checks": [{"for": ["0%: a vacancy of N, with GaN"], "about": "Plane-wave PAW DFT, with waves that fade out about a cutoff of 510 eV and end at 561, the one k-point (¼, ¼, ¼) and 0.01 eV of Gaussian smearing. The meta-GGA r²SCAN and the screened hybrid HSE06 each relaxed all the atoms, at a fixed lattice. The learned potential PET-MAD proposed the forms. Each defect is in its lowest held charge, and a group such as OH is whole unless a note says otherwise. A layer's band edges are calculated apart, in the same functional on a k-mesh, and lined up by the potential at its inner atoms. They are the bulk material's, and lack a thin layer's confinement, though a monolayer's are those of the lone sheet. A crystal's have r²SCAN's shift from spin–orbit coupling, which nothing else has, and a glass's lie in the tails of its bands. Against 10 measured activation energies of H₂'s reaction with dangling bonds and of the H's loss, with zero-point terms, HSE06 was 0.35 eV off on average (16% of their size). That missed our marks, but beat predicting no change between like cases. The others' mean misses were: HISS 0.36 eV (17%), r²SCAN 0.39 eV (18%). At the Si and Ge of a channel, its barriers counted from H₂ in the gas were on average 0.33 eV too low (21%), and its energies to free an H atom 0.48 eV too high (18%). Some of the measured barriers count from H₂ dissolved in the oxide, which could move that first error by 0.1 eV (6%) either way. Those are all in Si, SiGe, SiC or SiO₂, and no other material's, passivant's or step's energy was checked. r²SCAN's anharmonic X–H stretches were on average 2.6% from 12 measured ones, some of them on free surfaces. That failed our check, as it did no better between like cases than predicting no change. Against 10 measured levels of dangling bonds at Si and SiC under SiO₂, HSE06 was 0.58 eV off on average (28% of the gap). That failed our check, as it did no better between like cases than predicting no change. On Si its +1/0 levels were on average 0.31 eV too low (28%), and its 0/−1 levels 0.13 eV too high (12%). On SiC those of a C adatom over a second-layer C, which may not be the measured centre, were 2.01 eV too high (62%). On the hollow site, which was tried afterwards, its +1/0 level was 0.43 eV too low (13%), and its 0/−1 level 0.92 eV too high (28%). Against 46 measured levels of main-group defects in bulk crystals, placed in the middle of such stacks' channels, HSE06 gave a value for 43, and was 0.13 eV off on average (7% of the gap). That missed our marks, but beat predicting no change between like cases. Against 24 measured levels of transition metals placed likewise, HSE06 was 0.18 eV off on average (13% of the gap). That passed our check. Against 9 measured levels in insulators, which are less surely assigned, HSE06 gave a value for 7, and was 0.54 eV off on average (8% of the insulator's calculated gap), mostly too low. That missed our marks, but beat predicting no change between like cases. Against 36 measured valence offsets at insulators, HSE06 was 0.73 eV off on average (36% of their size), mostly too low. That missed our marks, but beat predicting no change between like cases. HSE06's isotropic hyperfine couplings were a median of 22% from 9 measured ones. That missed our marks, but beat predicting no change between like cases. For Si₃N₄ on the polar faces of GaN, the HSE06 barrier for holes from amorphous Si₃N₄ into GaN, at its (0001) face, is 0.10 eV (23%) over the median of 4 laboratories' measurements, which span 1.6 eV. For Si₃N₄ on the polar faces of GaN, the HSE06 barrier for holes from GaN into amorphous Si₃N₄, at its (000-1) face, is 0.51 eV (11% of the latter layer's calculated gap) under the median of 2 laboratories' measurements. At the nitride's K centre (a dangling bond on Si with three N behind it), HSE06 had the neutral's spin on that Si, as measured, at 6 of 6 sites, and the measured negative U at 2 of 6 sites (with no value at 1). The mean of its two levels was 1.22 eV too low (27% of the gap). This is no independent check. "}, {"for": ["25%: a vacancy of N, with Al₀.₂₅Ga₀.₇₅N"], "about": "Plane-wave PAW DFT, with waves that fade out about a cutoff of 510 eV and end at 561, the one k-point (¼, ¼, ¼) and 0.01 eV of Gaussian smearing. The meta-GGA r²SCAN and the screened hybrid HSE06 each relaxed all the atoms, at a fixed lattice. The learned potential PET-MAD proposed the forms. Each defect is in its lowest held charge, and a group such as OH is whole unless a note says otherwise. A layer's band edges are calculated apart, in the same functional on a k-mesh, and lined up by the potential at its inner atoms. They are the bulk material's, and lack a thin layer's confinement, though a monolayer's are those of the lone sheet. A crystal's have r²SCAN's shift from spin–orbit coupling, which nothing else has, and a glass's lie in the tails of its bands. Against 10 measured activation energies of H₂'s reaction with dangling bonds and of the H's loss, with zero-point terms, HSE06 was 0.35 eV off on average (16% of their size). That missed our marks, but beat predicting no change between like cases. The others' mean misses were: HISS 0.36 eV (17%), r²SCAN 0.39 eV (18%). At the Si and Ge of a channel, its barriers counted from H₂ in the gas were on average 0.33 eV too low (21%), and its energies to free an H atom 0.48 eV too high (18%). Some of the measured barriers count from H₂ dissolved in the oxide, which could move that first error by 0.1 eV (6%) either way. Those are all in Si, SiGe, SiC or SiO₂, and no other material's, passivant's or step's energy was checked. r²SCAN's anharmonic X–H stretches were on average 2.6% from 12 measured ones, some of them on free surfaces. That failed our check, as it did no better between like cases than predicting no change. Against 10 measured levels of dangling bonds at Si and SiC under SiO₂, HSE06 was 0.58 eV off on average (28% of the gap). That failed our check, as it did no better between like cases than predicting no change. On Si its +1/0 levels were on average 0.31 eV too low (28%), and its 0/−1 levels 0.13 eV too high (12%). On SiC those of a C adatom over a second-layer C, which may not be the measured centre, were 2.01 eV too high (62%). On the hollow site, which was tried afterwards, its +1/0 level was 0.43 eV too low (13%), and its 0/−1 level 0.92 eV too high (28%). Against 46 measured levels of main-group defects in bulk crystals, placed in the middle of such stacks' channels, HSE06 gave a value for 43, and was 0.13 eV off on average (7% of the gap). That missed our marks, but beat predicting no change between like cases. Against 24 measured levels of transition metals placed likewise, HSE06 was 0.18 eV off on average (13% of the gap). That passed our check. Against 9 measured levels in insulators, which are less surely assigned, HSE06 gave a value for 7, and was 0.54 eV off on average (8% of the insulator's calculated gap), mostly too low. That missed our marks, but beat predicting no change between like cases. Against 36 measured valence offsets at insulators, HSE06 was 0.73 eV off on average (36% of their size), mostly too low. That missed our marks, but beat predicting no change between like cases. HSE06's isotropic hyperfine couplings were a median of 22% from 9 measured ones. That missed our marks, but beat predicting no change between like cases. For Si₃N₄ on the polar faces of Al₀.₂₅Ga₀.₇₅N, the HSE06 barrier for holes from Al₀.₂₅Ga₀.₇₅N into amorphous Si₃N₄, at its (0001) face, is 0.83 eV (19% of the latter layer's calculated gap) under one laboratory's measurement. For Si₃N₄ on the polar faces of Al₀.₂₅Ga₀.₇₅N, the HSE06 barrier for electrons from Al₀.₂₅Ga₀.₇₅N into amorphous Si₃N₄, at its (0001) face, is 0.70 eV (94%) over one laboratory's measurement. At the nitride's K centre (a dangling bond on Si with three N behind it), HSE06 had the neutral's spin on that Si, as measured, at 6 of 6 sites, and the measured negative U at 2 of 6 sites (with no value at 1). The mean of its two levels was 1.22 eV too low (27% of the gap). This is no independent check. "}], "members": [{"member": "0%: a vacancy of N, with GaN", "note": "At mid-gap HSE06 has the charge +1 when bare, and +2 with the passivant.", "HSE06": 5.22, "HISS": 5.56, "r²SCAN": 5.27}, {"member": "25%: a vacancy of N, with Al₀.₂₅Ga₀.₇₅N", "note": "At mid-gap HSE06 has the charge +1 when bare, and +2 with the passivant. Bare: In HSE06 these atoms have left their sites in the clean stack, by up to 1.5 Å: in charge 0 and −1, Si225. The energies and levels of such a charge include that rearrangement. Bare: In charge −1 the atoms ended in different forms in HSE06 and r²SCAN, so part of their difference is one of structure. ", "HSE06": 5.16, "r²SCAN": 5.23}]}, {"quantity": "the energy that passivation takes up, in eV, with atoms exchanged with their elements and the Fermi level at mid-gap in the material that each member names", "methods_and_checks": [{"for": ["0%: a vacancy of N, with GaN"], "about": "Plane-wave PAW DFT, with waves that fade out about a cutoff of 510 eV and end at 561, the one k-point (¼, ¼, ¼) and 0.01 eV of Gaussian smearing. The meta-GGA r²SCAN and the screened hybrid HSE06 each relaxed all the atoms, at a fixed lattice. The learned potential PET-MAD proposed the forms. Each defect is in its lowest held charge, and a group such as OH is whole unless a note says otherwise. A layer's band edges are calculated apart, in the same functional on a k-mesh, and lined up by the potential at its inner atoms. They are the bulk material's, and lack a thin layer's confinement, though a monolayer's are those of the lone sheet. A crystal's have r²SCAN's shift from spin–orbit coupling, which nothing else has, and a glass's lie in the tails of its bands. Against 10 measured activation energies of H₂'s reaction with dangling bonds and of the H's loss, with zero-point terms, HSE06 was 0.35 eV off on average (16% of their size). That missed our marks, but beat predicting no change between like cases. The others' mean misses were: HISS 0.36 eV (17%), r²SCAN 0.39 eV (18%). At the Si and Ge of a channel, its barriers counted from H₂ in the gas were on average 0.33 eV too low (21%), and its energies to free an H atom 0.48 eV too high (18%). Some of the measured barriers count from H₂ dissolved in the oxide, which could move that first error by 0.1 eV (6%) either way. Those are all in Si, SiGe, SiC or SiO₂, and no other material's, passivant's or step's energy was checked. r²SCAN's anharmonic X–H stretches were on average 2.6% from 12 measured ones, some of them on free surfaces. That failed our check, as it did no better between like cases than predicting no change. Against 10 measured levels of dangling bonds at Si and SiC under SiO₂, HSE06 was 0.58 eV off on average (28% of the gap). That failed our check, as it did no better between like cases than predicting no change. On Si its +1/0 levels were on average 0.31 eV too low (28%), and its 0/−1 levels 0.13 eV too high (12%). On SiC those of a C adatom over a second-layer C, which may not be the measured centre, were 2.01 eV too high (62%). On the hollow site, which was tried afterwards, its +1/0 level was 0.43 eV too low (13%), and its 0/−1 level 0.92 eV too high (28%). Against 46 measured levels of main-group defects in bulk crystals, placed in the middle of such stacks' channels, HSE06 gave a value for 43, and was 0.13 eV off on average (7% of the gap). That missed our marks, but beat predicting no change between like cases. Against 24 measured levels of transition metals placed likewise, HSE06 was 0.18 eV off on average (13% of the gap). That passed our check. Against 9 measured levels in insulators, which are less surely assigned, HSE06 gave a value for 7, and was 0.54 eV off on average (8% of the insulator's calculated gap), mostly too low. That missed our marks, but beat predicting no change between like cases. Against 36 measured valence offsets at insulators, HSE06 was 0.73 eV off on average (36% of their size), mostly too low. That missed our marks, but beat predicting no change between like cases. HSE06's isotropic hyperfine couplings were a median of 22% from 9 measured ones. That missed our marks, but beat predicting no change between like cases. For Si₃N₄ on the polar faces of GaN, the HSE06 barrier for holes from amorphous Si₃N₄ into GaN, at its (0001) face, is 0.10 eV (23%) over the median of 4 laboratories' measurements, which span 1.6 eV. For Si₃N₄ on the polar faces of GaN, the HSE06 barrier for holes from GaN into amorphous Si₃N₄, at its (000-1) face, is 0.51 eV (11% of the latter layer's calculated gap) under the median of 2 laboratories' measurements. At the nitride's K centre (a dangling bond on Si with three N behind it), HSE06 had the neutral's spin on that Si, as measured, at 6 of 6 sites, and the measured negative U at 2 of 6 sites (with no value at 1). The mean of its two levels was 1.22 eV too low (27% of the gap). This is no independent check. "}, {"for": ["25%: a vacancy of N, with Al₀.₂₅Ga₀.₇₅N"], "about": "Plane-wave PAW DFT, with waves that fade out about a cutoff of 510 eV and end at 561, the one k-point (¼, ¼, ¼) and 0.01 eV of Gaussian smearing. The meta-GGA r²SCAN and the screened hybrid HSE06 each relaxed all the atoms, at a fixed lattice. The learned potential PET-MAD proposed the forms. Each defect is in its lowest held charge, and a group such as OH is whole unless a note says otherwise. A layer's band edges are calculated apart, in the same functional on a k-mesh, and lined up by the potential at its inner atoms. They are the bulk material's, and lack a thin layer's confinement, though a monolayer's are those of the lone sheet. A crystal's have r²SCAN's shift from spin–orbit coupling, which nothing else has, and a glass's lie in the tails of its bands. Against 10 measured activation energies of H₂'s reaction with dangling bonds and of the H's loss, with zero-point terms, HSE06 was 0.35 eV off on average (16% of their size). That missed our marks, but beat predicting no change between like cases. The others' mean misses were: HISS 0.36 eV (17%), r²SCAN 0.39 eV (18%). At the Si and Ge of a channel, its barriers counted from H₂ in the gas were on average 0.33 eV too low (21%), and its energies to free an H atom 0.48 eV too high (18%). Some of the measured barriers count from H₂ dissolved in the oxide, which could move that first error by 0.1 eV (6%) either way. Those are all in Si, SiGe, SiC or SiO₂, and no other material's, passivant's or step's energy was checked. r²SCAN's anharmonic X–H stretches were on average 2.6% from 12 measured ones, some of them on free surfaces. That failed our check, as it did no better between like cases than predicting no change. Against 10 measured levels of dangling bonds at Si and SiC under SiO₂, HSE06 was 0.58 eV off on average (28% of the gap). That failed our check, as it did no better between like cases than predicting no change. On Si its +1/0 levels were on average 0.31 eV too low (28%), and its 0/−1 levels 0.13 eV too high (12%). On SiC those of a C adatom over a second-layer C, which may not be the measured centre, were 2.01 eV too high (62%). On the hollow site, which was tried afterwards, its +1/0 level was 0.43 eV too low (13%), and its 0/−1 level 0.92 eV too high (28%). Against 46 measured levels of main-group defects in bulk crystals, placed in the middle of such stacks' channels, HSE06 gave a value for 43, and was 0.13 eV off on average (7% of the gap). That missed our marks, but beat predicting no change between like cases. Against 24 measured levels of transition metals placed likewise, HSE06 was 0.18 eV off on average (13% of the gap). That passed our check. Against 9 measured levels in insulators, which are less surely assigned, HSE06 gave a value for 7, and was 0.54 eV off on average (8% of the insulator's calculated gap), mostly too low. That missed our marks, but beat predicting no change between like cases. Against 36 measured valence offsets at insulators, HSE06 was 0.73 eV off on average (36% of their size), mostly too low. That missed our marks, but beat predicting no change between like cases. HSE06's isotropic hyperfine couplings were a median of 22% from 9 measured ones. That missed our marks, but beat predicting no change between like cases. For Si₃N₄ on the polar faces of Al₀.₂₅Ga₀.₇₅N, the HSE06 barrier for holes from Al₀.₂₅Ga₀.₇₅N into amorphous Si₃N₄, at its (0001) face, is 0.83 eV (19% of the latter layer's calculated gap) under one laboratory's measurement. For Si₃N₄ on the polar faces of Al₀.₂₅Ga₀.₇₅N, the HSE06 barrier for electrons from Al₀.₂₅Ga₀.₇₅N into amorphous Si₃N₄, at its (0001) face, is 0.70 eV (94%) over one laboratory's measurement. At the nitride's K centre (a dangling bond on Si with three N behind it), HSE06 had the neutral's spin on that Si, as measured, at 6 of 6 sites, and the measured negative U at 2 of 6 sites (with no value at 1). The mean of its two levels was 1.22 eV too low (27% of the gap). This is no independent check. "}], "members": [{"member": "0%: a vacancy of N, with GaN", "note": "At mid-gap HSE06 has the charge +1 when bare, and +2 with the passivant.", "HSE06": -4.45, "HISS": -4.91, "r²SCAN": -4.41}, {"member": "25%: a vacancy of N, with Al₀.₂₅Ga₀.₇₅N", "note": "At mid-gap HSE06 has the charge +1 when bare, and +2 with the passivant. Bare: In HSE06 these atoms have left their sites in the clean stack, by up to 1.5 Å: in charge 0 and −1, Si225. The energies and levels of such a charge include that rearrangement. Bare: In charge −1 the atoms ended in different forms in HSE06 and r²SCAN, so part of their difference is one of structure. ", "r²SCAN": -4.38}]}, {"quantity": "the level +2/0 with the passivant, in eV over the valence edge of the material that each member names", "methods_and_checks": [{"for": ["0%: a vacancy of N, with GaN"], "about": "Plane-wave PAW DFT, with waves that fade out about a cutoff of 510 eV and end at 561, the one k-point (¼, ¼, ¼) and 0.01 eV of Gaussian smearing. The meta-GGA r²SCAN and the screened hybrid HSE06 each relaxed all the atoms, at a fixed lattice. The learned potential PET-MAD proposed the forms. Each defect is in its lowest held charge, and a group such as OH is whole unless a note says otherwise. A layer's band edges are calculated apart, in the same functional on a k-mesh, and lined up by the potential at its inner atoms. They are the bulk material's, and lack a thin layer's confinement, though a monolayer's are those of the lone sheet. A crystal's have r²SCAN's shift from spin–orbit coupling, which nothing else has, and a glass's lie in the tails of its bands. Against 10 measured activation energies of H₂'s reaction with dangling bonds and of the H's loss, with zero-point terms, HSE06 was 0.35 eV off on average (16% of their size). That missed our marks, but beat predicting no change between like cases. The others' mean misses were: HISS 0.36 eV (17%), r²SCAN 0.39 eV (18%). At the Si and Ge of a channel, its barriers counted from H₂ in the gas were on average 0.33 eV too low (21%), and its energies to free an H atom 0.48 eV too high (18%). Some of the measured barriers count from H₂ dissolved in the oxide, which could move that first error by 0.1 eV (6%) either way. Those are all in Si, SiGe, SiC or SiO₂, and no other material's, passivant's or step's energy was checked. r²SCAN's anharmonic X–H stretches were on average 2.6% from 12 measured ones, some of them on free surfaces. That failed our check, as it did no better between like cases than predicting no change. Against 10 measured levels of dangling bonds at Si and SiC under SiO₂, HSE06 was 0.58 eV off on average (28% of the gap). That failed our check, as it did no better between like cases than predicting no change. On Si its +1/0 levels were on average 0.31 eV too low (28%), and its 0/−1 levels 0.13 eV too high (12%). On SiC those of a C adatom over a second-layer C, which may not be the measured centre, were 2.01 eV too high (62%). On the hollow site, which was tried afterwards, its +1/0 level was 0.43 eV too low (13%), and its 0/−1 level 0.92 eV too high (28%). Against 46 measured levels of main-group defects in bulk crystals, placed in the middle of such stacks' channels, HSE06 gave a value for 43, and was 0.13 eV off on average (7% of the gap). That missed our marks, but beat predicting no change between like cases. Against 24 measured levels of transition metals placed likewise, HSE06 was 0.18 eV off on average (13% of the gap). That passed our check. Against 9 measured levels in insulators, which are less surely assigned, HSE06 gave a value for 7, and was 0.54 eV off on average (8% of the insulator's calculated gap), mostly too low. That missed our marks, but beat predicting no change between like cases. Against 36 measured valence offsets at insulators, HSE06 was 0.73 eV off on average (36% of their size), mostly too low. That missed our marks, but beat predicting no change between like cases. HSE06's isotropic hyperfine couplings were a median of 22% from 9 measured ones. That missed our marks, but beat predicting no change between like cases. For Si₃N₄ on the polar faces of GaN, the HSE06 barrier for holes from amorphous Si₃N₄ into GaN, at its (0001) face, is 0.10 eV (23%) over the median of 4 laboratories' measurements, which span 1.6 eV. For Si₃N₄ on the polar faces of GaN, the HSE06 barrier for holes from GaN into amorphous Si₃N₄, at its (000-1) face, is 0.51 eV (11% of the latter layer's calculated gap) under the median of 2 laboratories' measurements. At the nitride's K centre (a dangling bond on Si with three N behind it), HSE06 had the neutral's spin on that Si, as measured, at 6 of 6 sites, and the measured negative U at 2 of 6 sites (with no value at 1). The mean of its two levels was 1.22 eV too low (27% of the gap). This is no independent check. "}, {"for": ["25%: a vacancy of N, with Al₀.₂₅Ga₀.₇₅N"], "about": "Plane-wave PAW DFT, with waves that fade out about a cutoff of 510 eV and end at 561, the one k-point (¼, ¼, ¼) and 0.01 eV of Gaussian smearing. The meta-GGA r²SCAN and the screened hybrid HSE06 each relaxed all the atoms, at a fixed lattice. The learned potential PET-MAD proposed the forms. Each defect is in its lowest held charge, and a group such as OH is whole unless a note says otherwise. A layer's band edges are calculated apart, in the same functional on a k-mesh, and lined up by the potential at its inner atoms. They are the bulk material's, and lack a thin layer's confinement, though a monolayer's are those of the lone sheet. A crystal's have r²SCAN's shift from spin–orbit coupling, which nothing else has, and a glass's lie in the tails of its bands. Against 10 measured activation energies of H₂'s reaction with dangling bonds and of the H's loss, with zero-point terms, HSE06 was 0.35 eV off on average (16% of their size). That missed our marks, but beat predicting no change between like cases. The others' mean misses were: HISS 0.36 eV (17%), r²SCAN 0.39 eV (18%). At the Si and Ge of a channel, its barriers counted from H₂ in the gas were on average 0.33 eV too low (21%), and its energies to free an H atom 0.48 eV too high (18%). Some of the measured barriers count from H₂ dissolved in the oxide, which could move that first error by 0.1 eV (6%) either way. Those are all in Si, SiGe, SiC or SiO₂, and no other material's, passivant's or step's energy was checked. r²SCAN's anharmonic X–H stretches were on average 2.6% from 12 measured ones, some of them on free surfaces. That failed our check, as it did no better between like cases than predicting no change. Against 10 measured levels of dangling bonds at Si and SiC under SiO₂, HSE06 was 0.58 eV off on average (28% of the gap). That failed our check, as it did no better between like cases than predicting no change. On Si its +1/0 levels were on average 0.31 eV too low (28%), and its 0/−1 levels 0.13 eV too high (12%). On SiC those of a C adatom over a second-layer C, which may not be the measured centre, were 2.01 eV too high (62%). On the hollow site, which was tried afterwards, its +1/0 level was 0.43 eV too low (13%), and its 0/−1 level 0.92 eV too high (28%). Against 46 measured levels of main-group defects in bulk crystals, placed in the middle of such stacks' channels, HSE06 gave a value for 43, and was 0.13 eV off on average (7% of the gap). That missed our marks, but beat predicting no change between like cases. Against 24 measured levels of transition metals placed likewise, HSE06 was 0.18 eV off on average (13% of the gap). That passed our check. Against 9 measured levels in insulators, which are less surely assigned, HSE06 gave a value for 7, and was 0.54 eV off on average (8% of the insulator's calculated gap), mostly too low. That missed our marks, but beat predicting no change between like cases. Against 36 measured valence offsets at insulators, HSE06 was 0.73 eV off on average (36% of their size), mostly too low. That missed our marks, but beat predicting no change between like cases. HSE06's isotropic hyperfine couplings were a median of 22% from 9 measured ones. That missed our marks, but beat predicting no change between like cases. For Si₃N₄ on the polar faces of Al₀.₂₅Ga₀.₇₅N, the HSE06 barrier for holes from Al₀.₂₅Ga₀.₇₅N into amorphous Si₃N₄, at its (0001) face, is 0.83 eV (19% of the latter layer's calculated gap) under one laboratory's measurement. For Si₃N₄ on the polar faces of Al₀.₂₅Ga₀.₇₅N, the HSE06 barrier for electrons from Al₀.₂₅Ga₀.₇₅N into amorphous Si₃N₄, at its (0001) face, is 0.70 eV (94%) over one laboratory's measurement. At the nitride's K centre (a dangling bond on Si with three N behind it), HSE06 had the neutral's spin on that Si, as measured, at 6 of 6 sites, and the measured negative U at 2 of 6 sites (with no value at 1). The mean of its two levels was 1.22 eV too low (27% of the gap). This is no independent check. "}], "members": [{"member": "0%: a vacancy of N, with GaN", "HSE06": 2.06, "HISS": 2.52, "TASK": 1.85, "r²SCAN": 1.48}, {"member": "25%: a vacancy of N, with Al₀.₂₅Ga₀.₇₅N", "note": "Bare: In HSE06 these atoms have left their sites in the clean stack, by up to 1.5 Å: in charge 0 and −1, Si225. The energies and levels of such a charge include that rearrangement. Bare: In charge −1 the atoms ended in different forms in HSE06 and r²SCAN, so part of their difference is one of structure. ", "HSE06": 2.28, "HISS": 2.77, "TASK": 2.07, "r²SCAN": 1.7}], "agreement": {"margin": 0.05, "HISS against HSE06": {"on_each_member's_sign": {"agree": 2, "disagree": 0}, "on_each_pair's_order": {"agree": 1, "disagree": 0}, "mean_difference": 0.475, "mean_absolute_difference_as_percent_of_the_mean_size": 21.9, "mean_absolute_difference_in_changes_between_members_as_percent_of_their_mean_size": 13.6}, "TASK against HSE06": {"on_each_member's_sign": {"agree": 2, "disagree": 0}, "on_each_pair's_order": {"agree": 1, "disagree": 0}, "mean_difference": -0.21, "mean_absolute_difference_as_percent_of_the_mean_size": 9.7, "mean_absolute_difference_in_changes_between_members_as_percent_of_their_mean_size": 0.0}, "r²SCAN against HSE06": {"on_each_member's_sign": {"agree": 2, "disagree": 0}, "on_each_pair's_order": {"agree": 1, "disagree": 0}, "mean_difference": -0.58, "mean_absolute_difference_as_percent_of_the_mean_size": 26.7, "mean_absolute_difference_in_changes_between_members_as_percent_of_their_mean_size": 0.0}}}]}